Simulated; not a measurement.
{"formula": "Bi6Cu3S10I", "space_group": "Pnma", "property": "each d shell's own U and V, and the gap and moments with them", "method": {"name": "linear response for U and V, starting from the crystal as relaxed in r²SCAN", "program": "dft", "settings": {"element": "Cu"}, "run_in": "PBEsol+U+V", "as_run": ["Linear response in the DFT code, in PBEsol, gives this crystal no U. Cu has a full d shell, with every orbital at least 96% filled, and a full shell barely responds to a shift of its levels, so that a U from it would mean nothing."], "in_general": "U, the repulsion within a d shell, and V, that with the ligands' p shells, come from their occupations' response to shifted levels, self-consistently in PBEsol, on the ground state's structure and magnetic order. A U belongs to its functional and orbitals, here the 2+ ions'. Gaps missed measured ones by 0.7 eV on average. A 3d oxide's valence top can be falsely O p, as in LiCoO₂. The DFT code calculates the states, their responses and each U and V. Our own scripts take means, gaps and orbitals' shares from its outputs, and the middle of any V that it gives only as a range."}, "values": {"mean_U_by_linear_response_in_eV": null, "mean_V_to_the_ligands_by_linear_response_in_eV": null, "band_gap_by_PBEsol+U+V_in_eV": null, "largest_moment_of_an_atom_by_PBEsol+U+V_in_μB": null, "d_share_of_the_valence-band_top_by_PBEsol+U+V_in_%": null}, "structure": {"cell": {"a": 17.615, "b": 4.001, "c": 27.487}, "sites": [["Bi", "4c", 0.0132, 0.25, 0.1483], ["Bi", "4c", 0.1341, 0.25, 0.7413], ["Bi", "4c", 0.2427, 0.25, 0.3441], ["Bi", "4c", 0.339, 0.25, 0.0744], ["Bi", "4c", 0.4013, 0.25, 0.507], ["Bi", "4c", 0.4547, 0.25, 0.9374], ["Cu", "4c", 0.0528, 0.25, 0.3124], ["Cu", "4c", 0.3178, 0.25, 0.6146], ["Cu", "4c", 0.3394, 0.25, 0.7505], ["S", "4c", 0.0311, 0.25, 0.9473], ["S", "4c", 0.0817, 0.25, 0.5121], ["S", "4c", 0.1341, 0.25, 0.0783], ["S", "4c", 0.1468, 0.25, 0.8365], ["S", "4c", 0.1955, 0.25, 0.6344], ["S", "4c", 0.2401, 0.25, 0.249], ["S", "4c", 0.3788, 0.25, 0.83], ["S", "4c", 0.4, 0.25, 0.6792], ["S", "4c", 0.4716, 0.25, 0.2516], ["S", "4c", 0.4775, 0.25, 0.1154], ["I", "4c", 0.2514, 0.25, 0.9545]], "relaxed_in": "r²SCAN", "starting_structure": "a measured one from the Crystallography Open Database"}, "notes_on_the_results": {"notes": ["Linear response in the DFT code, in PBEsol, gives this crystal no U. Cu has a full d shell, with every orbital at least 96% filled, and a full shell barely responds to a shift of its levels, so that a U from it would mean nothing."]}, "run_times": {"this_calculation": ["PBEsol+U+V ground state (80 atoms, 3 k-points): 33 s on 60 vCPUs (AMD EPYC)."]}}